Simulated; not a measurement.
{"formula": "C11H10CdN2O5", "space_group": "P-1", "property": "spin–orbit splittings at the band edges", "method": {"name": "r²SCAN with spin–orbit coupling", "program": "dft", "known_error": "In our tests on 11 semiconductors with no atom heavier than tellurium, r²SCAN's split-off energies were typically 5% under the measured ones (in Carrier and Wei, arXiv:cond-mat/0403409), while its gaps are usually too narrow, and its spin splittings have had only one test against measurement (Sakano et al., arXiv:1205.3005)."}, "notes": ["The bands, and so the gap, were made self-consistent with spin–orbit coupling, with no atom moved.", "The crystal has an inversion, which with time reversal keeps every level twofold, so no band's spins are split.", "Coordinates of k are in the reciprocal axes of the conventional cell.", "The remaining notes are on the crystal's structure and ground state.", "The gap in r²SCAN+rVV10 is typically 20 to 30% too narrow, by our tests."], "structure": {"cell": {"a": 8.026, "b": 8.144, "c": 10.204, "alpha": 65.09, "beta": 68.54, "gamma": 78.32}, "sites": [["N", "2i", 0.1017, 0.0602, 0.1484], ["N", "2i", 0.1555, 0.0479, 0.6873], ["H", "2i", 0.0402, 0.1055, 0.8879], ["H", "2i", 0.0285, 0.4872, 0.1871], ["H", "2i", 0.1581, 0.1908, 0.2705], ["H", "2i", 0.1692, 0.9384, 0.5253], ["H", "2i", 0.1714, 0.5513, 0.909], ["H", "2i", 0.1663, 0.5837, 0.3192], ["H", "2i", 0.2106, 0.0933, 0.0507], ["H", "2i", 0.2865, 0.5549, 0.4932], ["H", "2i", 0.2965, 0.5005, 0.6516], ["H", "2i", 0.4267, 0.166, 0.1023], ["Cd", "2i", 0.412, 0.1809, 0.5934], ["C", "2i", 0.0341, 0.0384, 0.819], ["C", "2i", 0.0657, 0.1156, 0.2662], ["C", "2i", 0.095, 0.9515, 0.6325], ["C", "2i", 0.1509, 0.5585, 0.1232], ["C", "2i", 0.2288, 0.5963, 0.9684], ["C", "2i", 0.2287, 0.6131, 0.1985], ["C", "2i", 0.3812, 0.6971, 0.8867], ["C", "2i", 0.3845, 0.7088, 0.1187], ["C", "2i", 0.4572, 0.7535, 0.9623], ["C", "2i", 0.4618, 0.7469, 0.7194], ["C", "2i", 0.4713, 0.7643, 0.1995], ["O", "2i", 0.2514, 0.4585, 0.595], ["O", "2i", 0.3753, 0.1742, 0.8666], ["O", "2i", 0.3843, 0.7465, 0.3369], ["O", "2i", 0.4314, 0.6543, 0.6583], ["O", "2i", 0.4407, 0.1182, 0.3589]], "relaxed_in": "r²SCAN+rVV10", "starting_structure": "a measured one from the Crystallography Open Database"}, "values": {"r²SCAN_gap_without_the_coupling_eV": 3.34, "r²SCAN_gap_with_the_coupling_eV": 3.34, "valence_top_at": "zone-boundary point k = (0.5, 0.5, 0.5)", "conduction_bottom_at": "zone-boundary point k = (0.5, 0.5, 0.5)", "valence_spin_splitting_meV": 0, "valence_spin_splitting_coefficient_α_eV_Å": 0, "conduction_spin_splitting_meV": 0, "conduction_spin_splitting_coefficient_α_eV_Å": 0}, "ground_state": {"method": "r²SCAN+rVV10", "program": "dft", "energy_above_hull_meV_per_atom": 155, "magnetic_order": "none"}, "notes_on_the_results": {"notes": ["Without the coupling, neither edge is a threefold level that lies clear of the other bands, so no split-off energy is given.", "The remaining notes are on the crystal's structure and ground state.", "Its volume ends 6% smaller than in the measured structure from which it began. The calculation leaves out thermal and zero-point expansion."]}, "run_times": {"this_property": ["r²SCAN single point, 2 runs (58 atoms): 12 s (18 k-points) and 28 s (80 k-points) on 16 vCPUs (AMD EPYC).", "r²SCAN single point with band energies, 3 runs (58 atoms, 18 k-points): from 11 s (bands at 15 k-points) to 26 s (bands at 96 k-points) on 16 vCPUs (AMD EPYC), summing to 56 s.", "r²SCAN+SOC single point with band energies (58 atoms, 18 k-points, with a search for the band edges over many further k-points): 33 s on 16 vCPUs (AMD EPYC).", "Together these used 34 vCPU-minutes."]}}